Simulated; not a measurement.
{"formula": "Rb2LiRuBr6", "space_group": "C2/m", "property": "electric field gradients and quadrupole couplings", "method": {"name": "r²SCAN+rVV10", "program": "dft", "known_error": "In our tests on 74 crystals, none a known magnet or with a U, 83 quadrupole couplings lay typically 10% from the measured ones, but small ones can be far off, and in four salts with nearly degenerate d orbitals Fe's Mössbauer splittings were mostly 1.6 to 3 times too large."}, "notes": ["The gradients are for atoms at rest. Vzz is the tensor's principal value of largest size. A coupling is the size of eQVzz/h, for the isotope's tabulated quadrupole moment Q (Stone, IAEA, INDC(NDS)-0833, 2021). A site's number counts its element's sites in the structure's order.", "The gradients are those of the magnetic state, whose order, uneven filling of the orbitals or slight distortion can give a site a gradient or an asymmetry that the structure's symmetry forbids. Where it makes a site's atoms differ, the largest is given. An NQR line leaves out the hyperfine field of that order, which would split it.", "The remaining notes are on the crystal's structure and ground state.", "Without a U, the gap in r²SCAN+rVV10 of a compound with moments on an open d shell can be several times too narrow.", "r²SCAN+rVV10 can choose the wrong magnetic order, or give one to a crystal that really has none."], "caution": "The crystal's structure or ground state is in some doubt; see the notes after the results.", "values": {"sites": {"Rb": {"Vzz_1e21_V_per_m2": 1.77, "asymmetry": 0.28, "isotope": "87Rb", "quadrupole_coupling_size_MHz": 5.71, "highest_NQR_line_MHz": 2.89}, "Li": {"Vzz_1e21_V_per_m2": 0.017, "asymmetry": 0.54, "isotope": "7Li", "quadrupole_coupling_size_MHz": 0.016, "highest_NQR_line_MHz": 0.008}, "Ru": {"Vzz_1e21_V_per_m2": 17.2, "asymmetry": 0.36, "isotope": "101Ru", "quadrupole_coupling_size_MHz": 191, "highest_NQR_line_MHz": 55.9}, "Br1": {"Vzz_1e21_V_per_m2": 31.4, "asymmetry": 0.23, "Vzz_axis": "towards a neighbouring Ru", "isotope": "79Br", "quadrupole_coupling_size_MHz": 234, "highest_NQR_line_MHz": 118}, "Br2": {"Vzz_1e21_V_per_m2": 30.7, "asymmetry": 0.08, "Vzz_axis": "towards a neighbouring Ru", "isotope": "79Br", "quadrupole_coupling_size_MHz": 229, "highest_NQR_line_MHz": 115}}}, "structure": {"cell": {"a": 12.604, "b": 7.296, "c": 6.281, "beta": 92.73}, "sites": [["Rb", "4i", 0.3302, 0, 0.2669], ["Li", "2a", 0, 0, 0], ["Ru", "2c", 0, 0, 0.5], ["Br", "4i", 0.1641, 0, 0.749], ["Br", "8j", 0.0804, 0.2454, 0.2755]], "relaxed_in": "r²SCAN+rVV10", "starting_structure": "a calculated one, made by putting other elements into a structure from the Materials Project or the Crystallography Open Database and relaxing it with the learned potential PET-OMat"}, "ground_state": {"method": "r²SCAN+rVV10", "program": "dft", "energy_above_hull_meV_per_atom": 1, "magnetic_order": "antiferromagnetic", "kind_of_order_is_decided_in_this_method": false}, "notes_on_the_results": {"notes": ["By Löwdin's projections, Br1's p orbital along the axis of Vzz holds 1.64 electrons, and the two across it 1.93 each on average; Br2's p orbital along the axis of Vzz holds 1.64 electrons, and the two across it 1.93 each on average. These counts move charge from anions to cations, so they compare only between sites with like neighbours, and to about 0.03 electron. In our tests such counts followed large changes of a gradient, but not always those of about 10%.", "The remaining notes are on the crystal's structure and ground state.", "The crystal's relaxation began in space group P-3m1 with 10 atoms in the primitive cell, and didn't keep that symmetry.", "The magnetic order is undecided, since the lowest states are too close to rank with confidence.", "The ground state leaves out spin–orbit coupling, which is strong on Ru, and can change or remove the moments, and with them the order and any gap."]}, "run_times": {"this_property": ["r²SCAN+rVV10 single point with electric field gradients (20 atoms, 108 k-points, spin-polarised): 89 s on 16 vCPUs (Intel Xeon).", "r²SCAN+rVV10 single point (20 atoms, 108 k-points, spin-polarised): 35 s on 16 vCPUs (AMD EPYC).", "Together these used 33 vCPU-minutes."]}}